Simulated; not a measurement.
{"formula": "K2BaSnSb2", "space_group": "Pmc2_1", "property": "electric field gradients and quadrupole couplings", "method": {"name": "r²SCAN+rVV10", "program": "dft", "known_error": "In our tests on 74 crystals, 83 quadrupole couplings of various elements lay typically 10% from the measured ones, and within 25% four times in five, though small ones can be far off."}, "notes": ["The gradients are for atoms at rest. Vzz is the tensor's principal value of largest size. A coupling is the size of eQVzz/h, for the isotope's tabulated quadrupole moment Q (Stone, IAEA, INDC(NDS)-0833, 2021). A site's number counts its element's sites in the structure's order.", "Spin–orbit coupling is left out, which can move the gradients at and beside Sn and Sb. In our tests it moved some heavy elements' by next to nothing, and Bi's in Bi₂Se₃ by over half.", "The remaining notes are on the crystal's structure and ground state.", "The ground state's two gaps alone don't show whether spin–orbit coupling has inverted the bands.", "With spin–orbit coupling a gap in r²SCAN+rVV10 is usually too narrow, unless the bands are inverted, so it needn't be nearer the real one than the gap without."], "caution": "Some of these results are doubtful; see the notes after them.", "structure": {"cell": {"a": 4.649, "b": 9.752, "c": 9.923}, "sites": [["K", "2a", 0, 0.1981, 0], ["K", "2b", 0.5, 0.084, 0.3232], ["Ba", "2a", 0, 0.439, 0.431], ["Sn", "2b", 0.5, 0.286, 0.7375], ["Sb", "2a", 0, 0.1396, 0.6066], ["Sb", "2b", 0.5, 0.4288, 0.1584]], "relaxed_in": "r²SCAN+rVV10", "starting_structure": "a calculated one, made by putting other elements into a structure from the Materials Project or the Crystallography Open Database and relaxing it with the learned potential PET-OMat"}, "values": {"sites": {"K1": {"Vzz_1e21_V_per_m2": -0.7, "asymmetry": 0.86, "isotope": "39K", "quadrupole_coupling_size_MHz": 1.02, "highest_NQR_line_MHz": 0.569}, "K2": {"Vzz_1e21_V_per_m2": 1.14, "asymmetry": 0.65, "isotope": "39K", "quadrupole_coupling_size_MHz": 1.65, "highest_NQR_line_MHz": 0.884}, "Ba": {"Vzz_1e21_V_per_m2": 12.9, "asymmetry": 0.27, "isotope": "137Ba", "quadrupole_coupling_size_MHz": 73.4, "highest_NQR_line_MHz": 37.1}, "Sn": {"Vzz_1e21_V_per_m2": -13.7, "asymmetry": 0.26}, "Sb1": {"Vzz_1e21_V_per_m2": -27.0, "asymmetry": 0.54, "Vzz_axis": "at 90° to its shortest bond (to Sn)", "isotope": "121Sb", "quadrupole_coupling_size_MHz": 355, "highest_NQR_line_MHz": 101}, "Sb2": {"Vzz_1e21_V_per_m2": 33.4, "asymmetry": 0.16, "Vzz_axis": "towards a neighbouring Sn", "isotope": "121Sb", "quadrupole_coupling_size_MHz": 439, "highest_NQR_line_MHz": 131}}}, "ground_state": {"method": "r²SCAN+rVV10", "program": "dft", "energy_above_hull_meV_per_atom": 24, "magnetic_order": "none"}, "notes_on_the_results": {"notes": ["By Löwdin's projections, Sb1's p orbital along the axis of Vzz holds 1.57 electrons, and the two across it 1.21 each on average; Sb2's p orbital along the axis of Vzz holds 1.10 electrons, and the two across it 1.44 each on average. These counts move charge from anions to cations, so they compare only between sites with like neighbours, and to about 0.03 electron. In our tests such counts followed large changes of a gradient, but not always those of about 10%.", "Where the asymmetry is near 1, Vzz's sign and axis say little.", "The remaining notes are on the crystal's structure and ground state.", "In r²SCAN+rVV10, a gap as narrow as this crystal's is often half the real one, or less."]}, "run_times": {"this_property": ["r²SCAN+rVV10 single point with electric field gradients (12 atoms, 90 k-points): 52 s on 4 vCPUs (Intel Xeon).", "r²SCAN+rVV10 single point (12 atoms, 90 k-points): 75 s on 4 vCPUs (Intel Xeon).", "Together these used 8.5 vCPU-minutes."]}}